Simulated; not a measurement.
{"formula": "MgSe", "space_group": "F-43m", "property": "point defect", "of": {"defect": "As on Se's site"}, "method": {"name": "DD-RSH-CAM supercell at one k-point, with the atoms held where r²SCAN+rVV10 left them after a search in PBEsol, and corrected for its size", "program": "VASP 6.6.1, with our DFT code for the band gap and the permittivities, and pydefect 0.10.1 for the correction", "known_error": "Four deep acceptors' levels were 0.4 to 1.2 eV deeper than measured."}, "notes": ["Charges from +3 to −1 were calculated, in a supercell of 54 atoms whose images lie 12.6 Å apart. There, at one mean-value k-point, away from Γ, VASP relaxed 20 defect structures with PBEsol, and then, with r²SCAN+rVV10, the best at each charge that the defect held. A relaxation stops, often at its first step in the second functional, once it is predicted to gain under 4 meV more in the first or 8 meV in the second, and that gain is counted. One that runs out of steps may have up to 50 meV left. The size correction (after Kumagai and Oba) uses a static permittivity of 6.6.", "Only the nearest neighbours are listed, so longer bonds may be left out.", "The remaining notes are on the crystal's structure and ground state.", "The gap in r²SCAN+rVV10 is typically 20 to 30% too narrow, by our tests."], "caution": "Some of these results are doubtful; see the notes after them.", "structure": {"cell": {"a": 5.928}, "sites": [["Mg", "4a", 0, 0, 0], ["Se", "4c", 0.25, 0.25, 0.25]], "relaxed_in": "r²SCAN+rVV10", "starting_structure": "a calculated one from the Open Quantum Materials Database"}, "values": {"host_band_gap_eV": 4.62, "stable_charges": [3, 1, 0, -1], "further_charges_may_be_stable": true, "transition_levels": [{"charges": "+3/+1", "above_valence_band_eV": 0.86, "below_conduction_band_eV": 3.76}, {"charges": "+1/0", "above_valence_band_eV": 1.46, "below_conduction_band_eV": 3.16}, {"charges": "0/-1", "above_valence_band_eV": 2.29, "below_conduction_band_eV": 2.33}]}, "ground_state": {"method": "r²SCAN+rVV10", "program": "our DFT code", "energy_above_hull_meV_per_atom": 24, "magnetic_order": "none"}, "notes_on_the_results": {"notes": ["VASP then ran DD-RSH-CAM on five of the defect's structures and on the perfect cell, with the atoms held. Those are the states that were stable in r²SCAN or might become so, and the hybrid hasn't tested any other charge. The valence-band top is the perfect cell's highest level, moved by r²SCAN's step from its k-point to the true top, and the gap of 4.6 eV is DD-RSH-CAM's by our DFT code. DD-RSH-CAM's share of exact exchange falls from 100% at short range to 24% at long range, which is the inverse of the crystal's electronic permittivity, and is half way between at 0.4 Å.", "As the Fermi level rises through the gap, the defect's charge goes from +3 to +1, then 0, then −1. (+3/+1) lies 0.86 eV above the valence-band top and 3.76 eV below the conduction-band bottom. It takes more than one electron at once, but there the charge +2 lies 0.09 eV higher, so near that a negative U isn't shown. (+1/0) lies 1.46 eV above the valence-band top and 3.16 eV below the conduction-band bottom. (0/−1) lies 2.29 eV above the valence-band top and 2.33 eV below the conduction-band bottom.", "Counting from the valence-band top, the study from r²SCAN+rVV10's energies, in HSE06's gap of 3.7 eV, has (+3/+2) at 0.19 eV; (+2/+1) at 0.20 eV; (+1/0) at 0.75 eV; (0/−1) at 1.69 eV. That puts (+3/+2) 3.48 eV, (+2/+1) 3.47 eV, (+1/0) 2.92 eV and (0/−1) 1.97 eV below HSE06's conduction-band bottom.", "At a charge of −1, it has 4 Mg at 2.49 Å, where Se had 4 Mg at 2.57 Å. At a charge of 0, with one unpaired electron and 69% of the atoms' spin on one As, it has 4 Mg at 2.55 to 2.66 Å, where Se had 4 Mg at 2.57 Å. At a charge of +1, it has 1 Se at 2.53 Å and 4 Mg at 2.61 to 2.82 Å, where Se had 4 Mg at 2.57 Å, and lies 0.6 Å off the site, and one Se atom has moved 1.2 Å towards the defect's site. At a charge of +3, it has 2 Se at 2.49 Å and 3 Mg at 2.81 to 2.94 Å, where Se had 4 Mg at 2.57 Å (of which 1 Mg is now 4.67 Å away), and lies 1.7 Å off the site.", "In r²SCAN another spin lay about as low at a charge of +1. The hybrid wasn't run with that spin, so such a charge may be more stable than it seems here.", "The remaining notes are on the crystal's structure and ground state.", "The crystal lies 24 meV per atom above another structure of this formula, a measured one (COD 9008673) in space group Fm-3m."]}, "run_times": {"this_property": ["Our DFT code, r²SCAN DFPT permittivity and Born charges with their ground state (2 atoms, 6×6×6 k-mesh, further k-points of its own for the field's response): 4 s on 4 vCPUs (AMD EPYC).", "Our DFT code, RPA@r²SCAN dielectric matrix at one q-point with its ground state (2 atoms, 2×2×2 k-mesh, 468 empty bands, 150 eV screening cutoff): 2 s on 4 vCPUs (AMD EPYC).", "Our DFT code, DD-RSH-CAM single point (2 atoms, 5×5×5 k-mesh): 3 s on 16 vCPUs (AMD EPYC).", "Our DFT code, DD-RSH-CAM's screened stand-in single point with band energies (2 atoms, 5×5×5 k-mesh, bands at 2 k-points): 13 s on 16 vCPUs (Intel Xeon).", "Our DFT code, r²SCAN single point, 2 runs (2 atoms): 3 s (9×9×9 k-mesh) and 4 s (6×6×6 k-mesh) on 4 vCPUs (AMD EPYC).", "Our DFT code, r²SCAN single point with band energies, 2 runs (2 atoms, 6×6×6 k-mesh): 3 s (bands at 45 k-points) and 5 s (bands at 2 k-points) on 4 vCPUs (AMD EPYC).", "Our DFT code, HSE06 single point with band energies (2 atoms, 5×5×5 k-mesh, bands at 2 k-points): 7 s on 16 vCPUs (AMD EPYC).", "Our DFT code, r²SCAN single point with band energies (2 atoms, 7×7×7 k-mesh, bands at 4 k-points): 3 s on 4 vCPUs (Intel Xeon 6975P-C).", "Our DFT code, r²SCAN DFPT Γ-point phonons, permittivity and Born charges with their ground state (2 atoms, 6×6×6 k-mesh, further k-points of its own for the field's response): 8 s on 4 vCPUs (Intel Xeon Platinum 8488C).", "pydefect, finite-size charge corrections, 26 runs: 2 to 3 s each on 4 vCPUs, summing to 62 s.", "Its runs, timed or not, include those on the perfect crystal, and the semilocal search for the defect's structures."]}}